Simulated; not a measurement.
{"formula": "CaRhIrSi2", "space_group": "I-4m2", "property": "optical response and colour of a metal", "method": {"name": "r²SCAN", "program": "dft", "known_error": "In our tests on 21 metals, its reflectance near 633 nm missed the measured one by 4 percentage points in the median, but by 19 to 28 in copper, TiN and AuAl₂, and in an earlier test by 38 in VN."}, "notes": ["The spectrum is that of independent particles, without local fields or spin–orbit coupling. The free electrons' damping isn't calculated, but taken as 0.1 eV. The transitions between bands are smeared by 0.1 eV, and their lifetimes, which would smooth peaks and dips, are left out.", "A reflectance is a flat surface's at normal incidence, and the colour is that of its mirror reflection in daylight. They and ε are means over polarisations. The film is free-standing and has that mean ε, and the sunlight is AM1.5G. The sphere is far smaller than the wavelength, and a value for a range is a mean over photon energy.", "The lowest plasmon is taken as the first energy at which ε₁ rises through zero with an ε₂ under 2, or under 5 if that zero is sharp. The strongest peak of energy loss can lie far higher. Over 8 eV ε₁ often grazes zero, so the plasmon can be many eV wide, and another zero could have counted. Its energy hasn't been tested against measurement."], "structure": {"cell": {"a": 4.078, "c": 10}, "sites": [["Ca", "2a", 0, 0, 0], ["Rh", "2c", 0, 0.5, 0.25], ["Ir", "2d", 0, 0.5, 0.75], ["Si", "4e", 0, 0, 0.3732]], "relaxed_in": "r²SCAN", "starting_structure": "a calculated one from the Open Quantum Materials Database"}, "values": {"unscreened_plasma_energy_of_free_electrons_eV": 4.57, "least_unscreened_plasma_energy_over_polarisations_eV": 4.16, "polarisation_of_plasmon_and_onset": "along c", "lowest_plasmon_eV": 15.43, "interband_onset_eV": null, "reflectance_percent": {"450 nm": 38, "550 nm": 48, "633 nm": 50, "650 nm": 51}, "permittivity_at_633_nm": {"ε1": 2.1, "ε2": 16}, "interband_ε2": {"0.5 eV": 10, "0.75 eV": 17, "1 eV": 32, "1.25 eV": 19, "1.5 eV": 17, "2 eV": 16, "3 eV": 10, "5 eV": 5.9}, "colour_CIELAB": {"L*": 75, "a*": -2, "b*": 10, "C*": 11}, "sunlight_absorbed_by_an_opaque_piece_percent": 47, "daylight_through_a_10_nm_film_percent": 30, "width_of_hyperbolic_range_eV": 0.0, "absorption_of_a_small_sphere_in_water_um2_per_um3": {"400 to 700 nm": 20, "700 to 1350 nm": 6.0}, "mean_interband_ε2_from_800_to_2500_nm": 20}, "ground_state": {"method": "r²SCAN", "program": "dft", "energy_above_hull_meV_per_atom": 0, "magnetic_order": "none"}, "notes_on_the_results": {"notes": ["The free electrons' plasma energy is 4.57 eV (4.2 across c and 5.3 along c). The plasmon is given for light polarised along c, where the crystal conducts best. That polarisation's ε₁ first rises through zero at 2.23 eV, but with an ε₂ of 7.2 that is too damped to count as a plasmon. The lowest zero that is sharp, or has little loss, is the plasmon at 15.43 eV.", "Up to 8 eV, the mean ε₂ of the transitions between bands has a local peak of 32 at 1.0 eV. For light polarised along c, the ε₂ of the transitions between bands is already over 1 at 0.3 eV, the lowest energy that is looked at, so no onset is given. A clear window, in which it stays under 1 just above the plasmon, is looked for only where the plasmon lies under 5 eV.", "At 633 nm, by axis, ε is 4.7 + 20i across c and −3.2 + 6.8i along c.", "The absorption of a small sphere of it in water has no strong, clear peak between 0.5 and 5 eV, but rises to 65 μm² per μm³ by 5 eV. The sphere's plasmon needs ε₁ near −3.5 and a small ε₂.", "From 0.68 eV to 2.18 eV, ε₁ is negative for one polarisation and positive for another, and that is the widest of several such stretches. But to count as hyperbolic it has to be larger in size than ε₂ in both, and no such range is 0.05 eV wide. Within that stretch it comes nearest at 0.78 eV, where ε is 11 + 21i across c and −17 + 30i along c."]}, "run_times": {"this_property": ["r²SCAN single point with independent-particle optics (5 atoms, 864 k-points, 41 empty bands, k·p interpolation between the k-points): 6.6 min on 4 vCPUs (AMD EPYC)."]}}